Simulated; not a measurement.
{"material": "FeSn", "family": "alloyed compounds of solder joints and wire bonds", "design": {"compound": "FeSn", "pad_additive": "none", "pad_percent": 50, "solder_additive": "none", "solder_percent": 20}, "formula": "FeSn", "started_from": "a measured structure of the plain compound (Physica B and C (Netherland) 138, 55, 1986; Crystallography Open Database 1523159)", "space_group_of_that_start": "P6/mmm", "method": "r²SCAN, at 0 K, with the cell and atoms relaxed and without spin–orbit coupling", "check_against_measurements": {"summary": "For plain compounds the change of volume passed its check against diffraction, where differences between two missed by 1.6 percentage points (root mean square, 106 crystals), or 2.1 for those of Fe and Co (19). So did an additive's effect on it in alloys without Fe or Co, missing by 0.8 in 10 series. The heat was compared with calorimetry on 52 crystals, and on 11 additions, whose effects it missed by 3.7 kJ for each mole of atoms, against a bar of 2.5, and the energy above rivals is unchecked.", "properties": {"change of volume": {"bar": "missed, with an error in an additive's effect of 1.01 percentage points in alloys with Fe or Co, the only ones that missed, against a bar of 1 and 1.7 for predicting no change", "least_change_taken_as_resolved": "2.2 percentage points"}, "heat of reaction": {"bar": "missed, with an error in a change of 11 kJ for each mole of atoms, against a bar of 8 and 27 for predicting no change", "least_change_taken_as_resolved": "11.1 kJ/mol of atoms"}}}, "warnings": "The compound is in the lowest of the ordered structures that were tried, which isn't always the one that is known, and it may form only when hot or under pressure. Most measured compounds of Cu, Ni, Fe and Co give out more heat than is calculated, so a positive heat needn't mean that one doesn't form. The rivals are the elements and a list of binary compounds, calculated in the same way, with no solid solutions or ternary compounds. Phonons aren't tested.", "volume_change_on_forming_from_the_solid_elements_percent": -6.7, "heat_of_formation_kJ_per_mole_of_atoms": 0.59, "energy_above_its_rivals_kJ_per_mole_of_atoms": 0.59, "rivals_lowest_mixture_by_shares_of_the_atoms": {"Fe": 0.5, "Sn": 0.5}, "largest_move_of_an_atom_on_relaxing_angstrom": 0.0, "largest_strain_of_the_cells_shape_percent": 0.3, "passes_the_test_of_stability": true, "test_of_stability": "On relaxing, no atom moves by over 0.6 Å and the cell's shape strains by at most 12%. The crystal also lies at most 5 kJ for each mole of atoms above its rivals, or, if the compound without additives already lies above its own rivals, at most 5 kJ more than that.", "volume_cubic_angstrom_per_atom": 18.347, "density_g_per_cm3": 7.899, "structure_before_relaxing": {"cell_angstrom": [[5.297, 0.0, 0.0], [-2.6485, 4.5873, 0.0], [0.0, 0.0, 4.481]], "symbols": ["Fe", "Fe", "Fe", "Sn", "Sn", "Sn"], "fractional_positions": [[0.5, 0.0, 0.0], [0.5, 0.5, 0.0], [0.0, 0.5, 0.0], [0.0, 0.0, 0.0], [0.33333, 0.66667, 0.5], [0.66667, 0.33333, 0.5]]}, "structure_after_relaxing": {"cell_angstrom": [[5.3081, -0.0, 0.0], [-2.654, 4.5969, -0.0], [-0.0, 0.0, 4.5113]], "symbols": ["Fe", "Fe", "Fe", "Sn", "Sn", "Sn"], "fractional_positions": [[0.5, -0.0, -0.0], [0.5, 0.5, 0.0], [0.0, 0.5, 0.0], [0.0, -0.0, 0.0], [0.33333, 0.66667, 0.5], [0.66667, 0.33333, 0.5]]}, "moments_from_a_parallel_start_bohr_magnetons": [2.6, 2.6, 2.6, -0.09, -0.05, -0.05], "unused_percentage": "Where the design's additive is \"none\", nothing is added, and the percentage beside it has no effect.", "run_times": ["r²SCAN relaxation of the cell, 2 runs (6 atoms): 151 to 254 s each on 4 vCPUs (Intel Xeon).", "r²SCAN relaxation of the cell, 2 runs (6 atoms): 69 to 84 s each on 16 vCPUs (AMD EPYC)."]}